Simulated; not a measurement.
{"formula": "Cs2AcIO6", "space_group": "R-3m", "property": "effective masses", "method": {"name": "r²SCAN without spin–orbit coupling or phonons, as the bare bands' conductivity masses, averaged over each edge's carriers at 300 K", "program": "The DFT code and BoltzTraP2 26.3.1"}, "notes": ["A carrier's mass is the harmonic mean over directions.", "The distance to the next band is the least at one k-point, among the states within 0.1 eV of the edge.", "A density-of-states mass gives the effective density of states at 300 K, and can lie under the conductivity mass where a band isn't parabolic.", "Values are capped at 50 mₑ. A heavier mass is only rough, and the interpolation's noise can make it far too light.", "The remaining notes are on the crystal's structure and ground state.", "The gap in r²SCAN is typically 20 to 30% too narrow, by our tests."], "caution": "Some of these results are doubtful; see the notes after them.", "structure": {"cell": {"a": 6.579, "c": 31.125}, "sites": [["Cs", "6c", 0, 0, 0.1323], ["Cs", "6c", 0, 0, 0.2641], ["Ac", "6c", 0, 0, 0.3962], ["I", "3a", 0, 0, 0], ["I", "3b", 0, 0, 0.5], ["O", "18h", 0.1328, 0.8672, 0.4632], ["O", "18h", 0.136, 0.864, 0.0348]], "relaxed_in": "r²SCAN", "starting_structure": "a calculated one from the Alexandria database"}, "values": {"electron_mass_mₑ": 0.8, "electron_masses_by_direction_mₑ": {"in the ab plane": 0.74, "along c": 0.96}, "electron_density_of_states_mass_mₑ": 0.75, "effective_density_of_conduction_states_at_300_K_per_cm3": 1.6e+19, "conduction_bottom_at": "Γ", "distance_to_the_next_conduction_band_eV": 0.7, "hole_mass_mₑ": 15, "hole_masses_by_direction_mₑ": {"in the ab plane": 11, "along c": "over 50"}, "hole_density_of_states_mass_mₑ": 8.3, "effective_density_of_valence_states_at_300_K_per_cm3": 6e+20, "valence_top_at": "Γ", "distance_to_the_next_valence_band_eV": 0.33}, "ground_state": {"method": "r²SCAN", "program": "dft", "energy_above_hull_meV_per_atom": 28, "magnetic_order": "none"}, "notes_on_the_results": {"notes": ["Holes, whose edge lies at Γ: 10.7 mₑ in the ab plane and 110 along c, with a harmonic mean of 15.3. Their density-of-states mass, with all bands and valleys, is 8.34 mₑ. At the edge's own wavevector, the next band lies 0.36 eV lower. Among the states within 0.1 eV of the edge, that vertical distance falls to about 0.33 eV.", "The remaining notes are on the crystal's structure and ground state.", "The crystal lies 28 meV per atom above another structure of this formula, one from our own calculations in space group Fm-3m."], "on_the_method": {"known_error": "We have no test on bands as narrow as its holes', whose masses depend strongly on the functional, and whose real carriers often hop as small polarons, while in our tests the electrons' masses of 12 semiconductors were 8% off HSE06's."}}, "run_times": {"this_property": ["r²SCAN single point with band energies, 5 runs (20 atoms, 36 k-points): from 15 s (bands at 55 k-points) to 1.7 min (bands at 320 k-points) on 16 vCPUs, summing to 4.0 min.", "BoltzTraP2, band interpolation and Boltzmann transport (20 atoms, 4 bands, 97 irreducible k-points): 4 s on 4 vCPUs (Intel Xeon).", "Together these used 63 vCPU-minutes."]}}